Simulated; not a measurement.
{"series": "Mg in place of Au at the dislocations of Au", "what_changes": "the dislocation", "about": "These values are gathered from the members' own records, and the series may have further members that aren't given here. A pair of members is compared in the methods that have both. The methods disagree on it if two put it in opposite orders, each by more than any stated margin, and it's otherwise too close to tell if one is within that margin. Signs are counted likewise. A percentage is null where the mean size is within the margin. Agreement between methods doesn't show that they're right.", "quantities": [{"quantity": "the binding energy at the best place found, in eV (positive for attraction)", "methods_and_checks": ["Plane-wave PAW DFT, on periodic arrays of dislocations 1 to 4 nm apart. PBEsol relaxed the structures, or RPBE those of Fe, Co and Ni, and the other methods are single points. This kind of calculation narrowly missed its check against measurements. r²SCAN gave 9 of 13 bindings within a factor of 1.5 (median error 18%), while H in Al, N in Fe, O in Ta and Ag in Al were 36 to 70% too weak. Differences between like cases had 13 of 16 signs right, but a median error of 53%, where 50% was allowed. That covers only the hosts Al, Fe, Ni, Cu, Ag, Ta and W."], "members": [{"member": "1/2⟨110⟩ 60° dislocation", "PBEsol": 0.04, "r²SCAN": 0.01, "RPBE": 0.01}, {"member": "1/2⟨110⟩ edge dislocation", "PBEsol": 0.06, "r²SCAN": 0.06, "RPBE": 0.06}], "agreement": {"margin": 0.03, "all methods": {"on_each_member's_sign": {"agree": 1, "disagree": 0, "too_close_to_tell": 1}, "on_each_pair's_order": {"agree": 0, "disagree": 0, "too_close_to_tell": 1}}, "r²SCAN against PBEsol": {"on_each_member's_sign": {"agree": 1, "disagree": 0, "too_close_to_tell": 1}, "on_each_pair's_order": {"agree": 0, "disagree": 0, "too_close_to_tell": 1}, "mean_difference": -0.015, "mean_absolute_difference_as_percent_of_the_mean_size": 30.0, "mean_absolute_difference_in_changes_between_members_as_percent_of_their_mean_size": null}, "RPBE against PBEsol": {"on_each_member's_sign": {"agree": 1, "disagree": 0, "too_close_to_tell": 1}, "on_each_pair's_order": {"agree": 0, "disagree": 0, "too_close_to_tell": 1}, "mean_difference": -0.015, "mean_absolute_difference_as_percent_of_the_mean_size": 30.0, "mean_absolute_difference_in_changes_between_members_as_percent_of_their_mean_size": null}}}]}